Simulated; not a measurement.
{"formula": "Sc2HfCo3", "space_group": "P-3m1", "property": "plasma frequency and Fermi velocity", "method": {"name": "r²SCAN", "program": "The DFT code and BoltzTraP2 26.3.1", "known_error": "In our tests on 28 metals, its plasma frequencies missed the measured ones by 13% in the median and were mostly too high, most of all in the magnets Fe and FeSn, at 1.7 and 2.6 times the measured."}, "notes": ["BoltzTraP2 interpolated the bands from 6341 irreducible k-points. The sums over the Fermi surface are at 300 K, without spin–orbit coupling. The plasma frequency is Drude's, unscreened. All electrons are taken to have one mean free path λ, which isn't calculated. Correlations that make electrons heavier are left out.", "These are the figures of the magnetic order that is given, and can change much with that order.", "The remaining notes are on the crystal's structure and ground state.", "r²SCAN puts the magnetic metals Cr, Fe and Co too low in energy beside many of their compounds, so one that has been made can seem unstable, most of all where that element is among its competing phases.", "r²SCAN can give a metal moments that are too large, or that the real one lacks, and can choose the wrong order."], "values": {"plasma_frequency_eV": 4.41, "rms_fermi_velocity_1e5_m_per_s": 5.69, "resistivity_times_mean_free_path_1e-16_ohm_m2": 14.8, "lowest_plasma_frequency_eV": 4.23, "highest_plasma_frequency_eV": 4.5, "resistivity_times_mean_free_path_along_best_axis_1e-16_ohm_m2": 14.2, "resistivity_times_mean_free_path_along_worst_axis_1e-16_ohm_m2": 16.2, "spin_polarisation_of_current_percent": 57}, "structure": {"cell": {"a": 4.446, "c": 10.9}, "sites": [["Sc", "1a", 0, 0, 0], ["Sc", "1b", 0, 0, 0.5], ["Sc", "2d", "1/3", "2/3", 0.1639], ["Hf", "2d", "1/3", "2/3", 0.6676], ["Co", "2c", 0, 0, 0.2536], ["Co", "2d", "1/3", "2/3", 0.4166], ["Co", "2d", "1/3", "2/3", 0.9131]], "relaxed_in": "r²SCAN", "starting_structure": "a calculated one from the Alexandria database"}, "ground_state": {"method": "r²SCAN", "program": "dft", "energy_above_hull_meV_per_atom": 1, "magnetic_order": "ferromagnetic"}, "notes_on_the_results": {"notes": ["The plasma frequency is 4.50 eV in the ab plane and 4.23 along c, with a root mean square of 4.41.", "The resistivity times λ is 14.2 × 10⁻¹⁶ Ω m² in the ab plane and 16.2 along c, with a harmonic mean of 14.8.", "The mean plasma frequency is 3.91 eV for the majority spin and 2.04 eV for the minority spin, which add in squares. In these sums the two spins have 0.27 and 0.09 states per eV and atom, with root-mean-square velocities of 5.82 and 5.28 × 10⁵ m/s. With one relaxation time, the current's spin polarisation is 57%, in favour of the majority spin."]}, "run_times": {"this_property": ["r²SCAN single point with band energies, 28 runs (12 atoms, 605 k-points, spin-polarised): from 34 s (bands at 447 k-points) to 2.1 min (bands at 488 k-points) on 16 vCPUs, summing to 34 min.", "BoltzTraP2, band interpolation and Boltzmann transport, 5 runs (12 atoms): from 5 s (10 bands, 60 irreducible k-points) to 36 s (11 bands, 2,234 irreducible k-points) on 4 vCPUs (AMD EPYC), summing to 64 s.", "BoltzTraP2, band interpolation and Boltzmann transport (12 atoms, 11 bands, 6,341 irreducible k-points): 3.5 min on 32 vCPUs (AMD EPYC).", "Together these used 11 vCPU-hours."]}}